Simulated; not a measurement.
{"formula": "KAl3(SO4)2(OH)6", "space_group": "R-3m", "property": "sound speeds, the Debye temperature, and rough estimates of the thermal conductivity", "method": {"name": "Christoffel's equation for sound, starting from the crystal as relaxed in PBEsol", "program": "dft", "run_in": "PBEsol", "by_quantity": ["Debye temperature, longitudinal speed of sound, transverse speed of sound: PBEsol, from the elastic constants"], "in_general": "The elastic constants, from strained cells in the ground state's own method, give the speeds and the Debye temperature. Cahill's model gives the conductivity of a glass, and Slack's formula a rough one for the crystal, with no scattering calculated and the anharmonicity guessed from Poisson's ratio. In our test on 51 measured crystals, with r²SCAN's elastic constants, Slack's was typically off by a factor of 2.6, either way. The ground state's own program gives the stresses. Our own scripts fit the elastic constants to them, and apply the published formulas."}, "values": {"longitudinal_sound_speed_of_a_polycrystal_in_km/s": 6.77, "shear_sound_speed_of_a_polycrystal_in_km/s": 4.23, "Debye_mean_of_the_sound_speeds_in_km/s": 4.57, "highest_sound_speed_in_any_direction_in_km/s": 8.04, "lowest_sound_speed_in_any_direction_in_km/s": 3.78, "acoustic_impedance_of_a_polycrystal_in_MRayl": 19.3, "Debye_temperature_from_the_elastic_constants_in_K": 647, "least_lattice_thermal_conductivity_at_300_K_by_Cahill's_model_in_W/(m_K)": 1.49, "lattice_thermal_conductivity_at_300_K_by_Slack's_formula_in_W/(m_K)": 7.8}, "structure": {"cell": {"a": 6.999, "c": 17.111}, "sites": [["K", "3a", 0, 0, 0], ["Al", "9d", 0.5, 0, 0.5], ["H", "18h", 0.1355, 0.8645, 0.5543], ["S", "6c", 0, 0, 0.3048], ["O", "6c", 0, 0, 0.3908], ["O", "18h", 0.1158, 0.8842, 0.7246], ["O", "18h", 0.1264, 0.8736, 0.1398]], "relaxed_in": "PBEsol", "starting_structure": "a measured one from the Crystallography Open Database"}, "notes_on_the_results": {"notes": ["Sound, from the elastic constants by the DFT code's PBEsol: in a polycrystal 6.77 km/s lengthwise and 4.23 in shear, from a bulk modulus of 62.4 GPa, a shear modulus of 51.0 GPa and a density of 2.84 g/cm³. Its acoustic impedance is 19.3 MRayl.", "The three waves' speeds in km/s are 8.03, 4.93 and 3.87 along a; 5.00, 3.88 and 3.88 along c. Over all directions they range from 3.78 to 8.04.", "Debye temperature: 647 K, from a mean speed of 4.57 km/s, which is over the single crystal's directions and weights the slowest waves most.", "Cahill's model gives 1.49 W/(m K) at 300 K for the conductivity that its lattice would have as a glass, which is roughly the least that it could have.", "Slack's formula gives 7.8 W/(m K) at 300 K, for 26 atoms in the primitive cell and a Grüneisen parameter of 1.21, which is only guessed from Poisson's ratio, 0.18. No scattering of phonons was calculated."]}, "run_times": {"this_calculation": ["PBEsol relaxation in a fixed cell for the elastic constants, 5 runs (26 atoms, 108 k-points): from 8 s (3 steps) to 31 s (6 steps) on 16 vCPUs, summing to 70 s."]}}